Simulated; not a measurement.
{"material": "Fd-3m Bi₂Ir₂O₇(111) on Im-3m Ra(111)", "family": "joints between two conductors", "design": {"substrate": "Ra", "film": "Bi2Ir2O7", "fit": 1}, "method": "One abrupt interface between two stoichiometric slabs in vacuum, at 0 K, with the film strained to the substrate. Indices are on the axes of each space group's standard setting. Each crystal was relaxed beforehand in r²SCAN+rVV10 in VASP. The learned potential PET-MAD ranked its faces and endings, and with D3 chose the arrangement, and but for magnetic metals and some other magnets set the film's thinning and inner displacements and each slab's far face, which DFT holds as they are. r²SCAN+rVV10 in our DFT code (PAW, 480 eV, dipole correction) relaxed up to 6 Å on each side of the interface, and the same atoms of each slab alone, for up to three pairs of endings. The values are those of the pair with the highest work of separation less the cost of its two cuts, which is the potential's less what the bare slabs gain in DFT.", "check_against_measurements": {"summary": "The works were compared with published values for 30 pairs. The 6 pairs of solid elements, whose values rest on estimated surface energies, were 0.27 J/m² off (root mean square), but the 24 of a metal on a carbide, nitride or boride, mostly measured as liquid drops and then raised by 28% (the median by which the solid metals' calculated surface energies exceed their liquids' measured surface tensions), were 1.3 J/m² too high on average, and their differences hardly beat predicting none (1.15 against 1.26 J/m²). The work functions of 41 faces, nearly all of elements, were 0.31 eV off, and 0.11 eV too low on average. Works between other compounds, and the distance, are unchecked. About a fifth of the library was added after this comparison: most of its magnets, ordered alloys and semimetals, every crystal of over 24 atoms, and those with Pr, Nd or a noble gas.", "properties": {"work of separation": {"bar": "missed, with an error in a change of 1.18 J/m², against a bar of 0.45 and 1.44 for predicting no change", "least_change_taken_as_resolved": "1.45 J/m²"}, "contact potential": {"bar": "missed, with an error in a change of 0.41 eV, against a bar of 0.30 and 0.82 for predicting no change", "least_change_taken_as_resolved": "0.45 eV"}}}, "warnings": ["Nothing tests how far the two crystals would react in time, or whether this interface could be grown. Other faces, endings or oxygen contents can give very different values."], "caution": "Some of these results are doubtful; see the notes after them.", "substrate": {"formula": "Ra", "space_group": "Im-3m", "lattice_lengths_A": [5.197, 5.197, 5.197], "face": "(111)", "cells_in_the_ending": 1, "outer_planes_before_relaxing": "Ra, Ra at 1.5 Å", "bare_work_function_eV": 2.28}, "film": {"formula": "Bi2Ir2O7", "space_group": "Fd-3m", "lattice_lengths_A": [10.308, 10.308, 10.308], "face": "(111)", "cells_in_the_ending": 1, "outer_planes_before_relaxing": "O₄, Bi₃Ir at 1.0 Å, O₄ at 1.9 Å", "on_the_relaxed_bare_face": "each element's outermost atom lies at a depth of 0.0 Å for O, 0.9 Å for Bi and 0.9 Å for Ir", "note": "The lattice lengths are the unstrained crystal's, and the bare levels the strained film's.", "bare_work_function_eV": 5.77}, "fit": "1 cell of Bi₂Ir₂O₇(111) on 1 of Ra(111), with [1-10] along [10-1], in 46.8 Å² and 52 atoms; the film is strained by +0.8% and +0.8% in the plane and −0.6% along its normal", "values": {"work_of_separation_J_per_m2": 2.71, "shortest_distance_across_A": 2.47, "contact_potential_eV": 3.49}, "standard_errors": {}, "definitions": {"work_of_separation_J_per_m2": "The energy to part the interface into two relaxed slabs, with the film still strained.", "shortest_distance_across_A": "The shortest distance between an atom of the substrate and one of the film.", "contact_potential_eV": "The film's work function less the substrate's, on the bare faces that join."}, "search": ["the learned potential PET-MAD, with D3's dispersion, relaxed 32 placings of 2 pairs of endings, and has a work of separation of 2.99 J/m² for this one", "Bi₂Ir₂O₇ ends, before relaxing and in one cell of its face, in O₄, Bi₃Ir at 1.0 Å, O₄ at 1.9 Å"], "other_endings": ["in the same DFT with Bi₂Ir₂O₇ ending in O₃, BiIr₃ at 0.5 Å, O₃ at 1.0 Å, O₄ at 2.5 Å, which ranks 0.85 J/m² behind: contact potential +1.60 eV and work of separation 1.86 J/m², with a bare work function of 3.88 eV for Bi₂Ir₂O₇ and O–Ra nearest across (its joined cell's furthest atom, of Ra, moved 0.62 Å)"], "bonding": "shortest distance across 2.47 Å (O–Ra, the film's atom first); contacts within 1.17 times their covalent radii and 0.7 Å of both atoms' shortest: O–Ra 19.2 per nm² at 2.47–2.81 Å", "structure": {"cell_A": [[7.35, 0.0, 0.0], [-3.675, 6.365, 0.0], [0.0, 0.0, 34.56]], "symbols": "Ra Ra Ra Ra Ra Ra Ra Ra O O O Bi Ir Ir Ir O O O O O O O Bi Bi Bi Ir O O O O O O O Bi Ir Ir Ir O O O O O O O Bi Bi Bi Ir O O O O", "substrate_atoms": 8, "positions_from_the_learned_potential_A": [[0.02, 4.24, 6.67], [0.02, 0.0, 8.3], [3.68, 2.12, 9.62], [-0.0, 4.24, 11.25], [0.13, 0.02, 12.32], [4.14, 0.09, 15.59], [1.07, 2.57, 15.7], [4.77, 4.0, 15.68], [1.84, 3.11, 27.89], [4.79, 3.11, 27.85], [3.31, 0.54, 27.85], [-0.54, 4.37, 27.7], [1.54, 1.25, 27.39], [3.28, 4.31, 27.38], [5.09, 1.21, 27.37], [-2.48, 5.59, 27.04], [1.76, 5.61, 26.97], [-0.37, 1.95, 27.02], [1.77, 1.36, 25.47], [4.85, 1.37, 25.46], [3.31, 4.03, 25.46], [-0.4, 4.37, 25.6], [1.44, 5.41, 24.55], [-0.37, 2.29, 24.52], [-2.17, 5.42, 24.49], [3.31, 2.25, 24.53], [6.97, 0.13, 23.92], [4.83, 3.14, 23.53], [1.78, 3.13, 23.53], [3.3, 0.49, 23.53], [-1.9, 5.27, 22.05], [1.17, 5.25, 22.04], [-0.39, 2.6, 22.05], [6.95, 0.13, 21.63], [5.15, 3.34, 21.56], [3.32, 0.11, 21.56], [1.44, 3.31, 21.56], [4.85, 1.39, 21.02], [1.79, 1.34, 21.02], [3.27, 4.02, 21.02], [-1.9, 3.56, 19.53], [1.1, 3.48, 19.54], [-0.32, 6.11, 19.54], [6.99, 0.13, 19.18], [1.69, 0.99, 18.77], [3.02, 4.28, 18.76], [5.2, 1.48, 18.75], [-0.38, 4.38, 18.41], [3.35, 2.21, 16.78], [1.32, 4.82, 17.27], [-1.61, 5.63, 17.27], [-0.83, 2.68, 17.29]], "relaxed_positions_A": [[0.02, 4.24, 6.67], [0.02, 0.0, 8.3], [3.68, 2.12, 9.62], [-0.0, 4.24, 11.25], [-0.01, -0.0, 12.44], [4.13, 0.1, 15.99], [1.18, 2.66, 16.05], [4.88, 3.93, 16.04], [1.92, 3.09, 28.24], [4.86, 3.09, 28.2], [3.38, 0.53, 28.2], [-0.46, 4.35, 28.05], [1.61, 1.23, 27.74], [3.36, 4.29, 27.73], [5.17, 1.19, 27.72], [-2.4, 5.57, 27.39], [1.84, 5.59, 27.32], [-0.3, 1.93, 27.37], [1.85, 1.34, 25.82], [4.93, 1.35, 25.81], [3.39, 4.01, 25.82], [-0.32, 4.36, 25.95], [1.51, 5.4, 24.91], [-0.29, 2.27, 24.87], [-2.1, 5.4, 24.84], [3.38, 2.23, 24.88], [7.04, 0.11, 24.27], [4.91, 3.12, 23.88], [1.86, 3.11, 23.88], [3.38, 0.47, 23.88], [-1.82, 5.25, 22.42], [1.24, 5.23, 22.4], [-0.31, 2.59, 22.42], [7.02, 0.12, 21.99], [5.23, 3.32, 21.91], [3.39, 0.09, 21.91], [1.51, 3.3, 21.91], [4.92, 1.38, 21.36], [1.86, 1.32, 21.36], [3.35, 4.0, 21.36], [-1.81, 3.51, 19.89], [1.2, 3.48, 19.9], [-0.28, 6.09, 19.9], [7.06, 0.12, 19.58], [1.74, 0.97, 19.11], [3.11, 4.29, 19.11], [5.29, 1.45, 19.09], [-0.3, 4.36, 18.79], [3.4, 2.22, 17.25], [1.41, 4.9, 17.67], [-1.62, 5.58, 17.67], [-0.69, 2.6, 17.66]], "largest_force_eV_per_A": 0.052}, "notes_on_the_results": {"warnings": ["The joined cell has rearranged, moving an atom of Ra in Ra by 3.0 Å, and another search could end elsewhere."]}, "run_times": ["structure search with the learned potential PET-MAD and D3 (52 atoms): 302 s on 16 vCPUs (AMD EPYC).", "r²SCAN+rVV10 relaxation of a slab in our DFT code, 3 runs (8 to 52 atoms): 84 to 4,093 s each on 16 vCPUs (AMD EPYC, Intel Xeon).", "r²SCAN+rVV10 single point of a slab in our DFT code, 3 runs (8 to 52 atoms): 41 to 1,529 s each on 16 vCPUs (AMD EPYC, Intel Xeon).", "r²SCAN+rVV10 relaxation of a slab in our DFT code, 2 runs (44 atoms): 94 to 332 s each on 16 vCPUs (Intel Xeon).", "r²SCAN+rVV10 single point of a slab in our DFT code, 2 runs (44 atoms): 55 to 61 s each on 16 vCPUs (Intel Xeon)."]}